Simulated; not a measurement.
{"formula": "CsDyZnTe3", "space_group": "Cmcm", "property": "relaxed structure and ground state", "method": {"name": "PBE+D3", "program": "our DFT code", "in_general": "The crystal is relaxed with density functional theory in our DFT code, a plane-wave PAW code, using PBE+D3, with spin. That is PBE, a GGA functional, with the D3(BJ) correction for dispersion forces. DFT starts from a learned potential's guess (PET-MAD or PET-OMat) where that lies near the starting structure, and from the starting structure too where the guess goes far. A few collinear magnetic orders are tried wherever a moment survives, and the relaxation keeps the starting symmetry unless such an order lowers it. All this is at 0 K, for perfectly ordered crystals, without zero-point energy, spin–orbit coupling or a Hubbard U.", "caveats": ["Holding 4f in the core can leave false steps in formation energy against La and Lu, which keep it in the valence. We haven't measured them in PBE+D3. A frozen 4f shell overstates the lanthanides' contraction. In our r²SCAN tests against measured cells, insulators' volumes were typically 2% too large with Pr or Nd and 1 to 2% too small with Dy to Tm, against 0.5% too large with Y, La or Lu.", "Spin–orbit coupling, which is left out, may narrow this gap. In our tests on 257 tellurides, pooled over methods from PBE and r²SCAN to hybrids and G₀W₀, it took 0.2 eV off the gap in the median, and up to 0.6.", "Our PAW files hold the 4f electrons of Dy in the core, as those of a trivalent ion, so its 4f moments and levels are left out unless a method treats that shell by name."]}, "notes": ["Dy is calculated as trivalent, with its 4f electrons held in the core, so their moment and levels are left out. Its PAW file is pslibrary's, regenerated by Quantum ESPRESSO 7.5's atomic code with an added f projector that was set by agreement with VASP.", "Holding 4f in the core can leave false steps in formation energy against La and Lu, which keep it in the valence. We haven't measured them in PBE+D3. A frozen 4f shell overstates the lanthanides' contraction. In our r²SCAN tests against measured cells, insulators' volumes were typically 2% too large with Pr or Nd and 1 to 2% too small with Dy to Tm, against 0.5% too large with Y, La or Lu."], "structure": {"cell": {"a": 4.353, "b": 16.709, "c": 11.531}, "sites": [["Cs", "4c", 0, 0.2542, 0.25], ["Dy", "4a", 0, 0, 0], ["Zn", "4c", 0, 0.539, 0.25], ["Te", "4c", 0, 0.9393, 0.25], ["Te", "8f", 0, 0.3763, 0.5559]], "relaxed_in": "PBE+D3", "starting_structure": "a measured one from the Crystallography Open Database", "before_relaxation": {"space_group": "Cmcm", "cell": {"a": 4.384, "b": 16.709, "c": 11.619}, "sites": [["Cs", "4c", 0, 0.2558, 0.25], ["Dy", "4a", 0, 0, 0], ["Zn", "4c", 0, 0.5395, 0.25], ["Te", "4c", 0, 0.9411, 0.25], ["Te", "8f", 0, 0.3773, 0.5566]]}}, "values": {"volume_Å3_per_atom": 34.94, "density_g_per_cm3": 5.89, "formation_energy_eV_per_atom": -1.074, "band_gap_eV": 1.32, "least_direct_gap_eV": 1.32, "magnetic_order_without_4f_moments": "none"}, "measured": ["Measured at 153 K: a = 4.384 Å, b = 16.709 Å and c = 11.619 Å (Yao et al., Inorganic Chemistry, 2004; COD 4312033). The relaxed volume is 1.5% smaller. In the measured cell, the relaxed fractional coordinates put every atom within 0.03 Å of its measured place."], "notes_on_the_results": {"notes": ["Relaxed CsDyZnTe₃: space group Cmcm, 12 atoms in the primitive cell, 34.94 Å³ per atom, 5.89 g/cm³", "Neighbours: Cs has 8 Te (2 at 3.78, 4 at 3.81 and 2 at 4.07 Å). Dy has 6 Te (2 at 3.06 and 4 at 3.07 Å) [DyTe₆ octahedron]. Zn has 4 Te (2 at 2.65 and 2 at 2.74 Å) [ZnTe₄ tetrahedron, angles 105 to 115°]. Te1 has 2 Zn at 2.74 Å (105° apart), 2 Dy at 3.06 Å and 2 Cs at 3.78 Å. Te2 has 1 Zn at 2.65 Å, 2 Dy at 3.07 Å and 3 Cs (2 at 3.81 and 1 at 4.07 Å). The shortest Dy–Zn distance is 3.67 Å.", "Formation energy: −1.074 eV per atom, from bcc Cs (space group Im-3m), hcp Dy (space group P6_3/mmc), hcp Zn (space group P6_3/mmc) and trigonal Te (space group P3_121).", "Magnetism: no moments survive from a start with parallel spins. Dy's 4f moment is left out, since its 4f electrons are held in the core.", "Band gap (PBE+D3): 1.32 eV, direct, at Γ. Spin–orbit coupling, which is left out, may narrow this gap. In our tests on 257 tellurides, pooled over methods from PBE and r²SCAN to hybrids and G₀W₀, it took 0.2 eV off the gap in the median, and up to 0.6."]}, "run_times": {"this_calculation": ["Our DFT code, PBE+D3 single point, 2 runs (12 atoms): 34 s (120 k-points) and 87 s (24 k-points, spin-polarised) on 4 vCPUs (Intel Xeon).", "Our DFT code, PBE+D3 relaxation (12 atoms, 24 k-points, 12 steps): 4.4 min on 4 vCPUs (Intel Xeon).", "Our DFT code, PBE+D3 single point with band energies, 2 runs (12 atoms, 24 k-points): 19 s (bands at 8 k-points) and 39 s (bands at 49 k-points) on 4 vCPUs (Intel Xeon).", "s-dftd3, D3 dispersion energies at several volumes (12 atoms): 1 s on 4 vCPUs (AMD EPYC).", "Together these used 30 vCPU-minutes."]}}